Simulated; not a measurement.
{"formula": "CaVF5", "space_group": "P2_1/c", "property": "altermagnetism and spin splitting", "method": {"name": "r²SCAN+U (U = 1 eV on V)", "program": "dft", "known_error": "Its classing of a given order agreed with a second analysis for all 137 antiferromagnets in our tests, and r²SCAN overstated the largest splitting by 40% in the one metal that we set against photoemission (Yang et al., arXiv:2405.12575)."}, "notes": ["These values belong to the calculated collinear order, which may well not be the real one, and another order would have others.", "In the calculated order, spins are opposed in all of the V–V pairs at 3.82 Å and in none at 5.45 Å. The real crystal's pattern can be another.", "The remaining notes are on the crystal's structure and ground state.", "In our tests on five chlorides and bromides, the gap in r²SCAN with a U was up to 1.5 eV too narrow. We have tested no fluoride, whose gap may be several eV too narrow.", "r²SCAN+U can choose the wrong magnetic order, or give one to a crystal that really has none."], "caution": "Some of these results are doubtful; see the notes after them.", "structure": {"cell": {"a": 5.447, "b": 10.133, "c": 7.644, "beta": 110.15}, "sites": [["Ca", "4e", 0.0357, 0.0208, 0.2569], ["V", "4e", 0.3892, 0.2467, 0.5995], ["F", "4e", 0.0984, 0.1219, 0.5562], ["F", "4e", 0.1395, 0.1128, 0.0002], ["F", "4e", 0.3258, 0.6396, 0.3627], ["F", "4e", 0.3553, 0.1934, 0.3403], ["F", "4e", 0.389, 0.6023, 0.803]], "relaxed_in": "r²SCAN+U (U = 1 eV on V)", "starting_structure": "a calculated one from the Alexandria database"}, "values": {"is_altermagnet": true, "largest_spin_moment_within_a_sphere_μB": 1.5, "wave_type": "d", "mean_splitting_in_the_top_1_eV_of_filled_states_eV": 0.001, "mean_splitting_in_the_bottom_1_eV_of_empty_states_eV": 0.003, "largest_splitting_in_those_filled_states_eV": 0.006, "is_clearly_below_other_sorts_of_order": false, "best_other_order_less_best_altermagnet_meV_per_magnetic_atom": 0.0}, "ground_state": {"method": "r²SCAN+U", "program": "dft", "energy_above_hull_meV_per_atom": 0, "magnetic_order": "antiferromagnetic"}, "notes_on_the_results": {"notes": ["It is an altermagnet, of d-wave type. No translation or inversion takes one spin's atoms to the other's, but a twofold screw rotation does. So the two spins' bands are split, with a sign that changes across two surfaces through Γ. Of the orders that were searched, the best that isn't an altermagnet lies within 0.5 meV per V of it, which is too close to rank. That compares the best order of each sort on the structure and k-points of the search's rougher runs, and so leaves out what each gains by relaxing. An order that alternates from cell to cell is no altermagnet. For each of the 7 distinct ways to double the cell, the one that is most like this order was also run, with no atom moved from this order's own relaxed structure. The lowest of those, which alternates across the (100) planes, lies within 0.5 meV per V of it, which is too close to rank. The energy that is given for the best other order counts the lowest of the doubled cells too.", "The splittings leave out spin–orbit coupling, and are between each band and the same band of the other spin at its k-point. A mean splitting is over a mesh of 251 k-points that is skewed to keep off the planes where symmetry allows no splitting. The largest splitting found in the top 1 eV of the filled states is 0.006 eV, between −0.01 and −0.01 eV from the valence top, at a point near k = (0.21, 0.22, −0.57). Bands are paired in order of energy, which understates a splitting where they cross. Here k is in the reciprocal axes of the conventional cell."]}, "run_times": {"this_property": ["r²SCAN+U single point with band energies (28 atoms, 108 k-points, bands at 125 k-points, spin-polarised): 61 s on 16 vCPUs (AMD EPYC).", "r²SCAN+U single point, 8 runs (spin-polarised): from 18 s (28 atoms, 48 k-points) to 50 s (56 atoms, 24 k-points) on 16 vCPUs (AMD EPYC), summing to 4.0 min.", "Together these used 79 vCPU-minutes."]}}